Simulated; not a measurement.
{"formula": "K4Ce3MnSe8", "space_group": "R-3m", "property": "band gap", "method": {"name": "HSE06, without phonons or spin–orbit coupling", "program": "The DFT code, with its own PAW data", "known_error": "In our tests on 44 magnetic insulators of 3d metals, HSE06 missed the measured gap, mostly an edge of absorption, by 0.7 eV on average, and was usually too wide."}, "notes": ["HSE06 can hold up moments and open a false gap in a compound that is really a metal, as many with one d electron or a mixed valence are.", "The remaining notes are on the crystal's structure and ground state.", "r²SCAN leaves the 4f electron of trivalent Ce at the Fermi level, which can make an insulator a metal. A partly filled 4f shell has several states in r²SCAN, and a calculation can end in one that is up to 0.1 eV per atom above the lowest.", "Without a U, r²SCAN+rVV10 can turn an insulating sulfide or selenide with moments into a metal, as r²SCAN did GaV₄S₈ in our tests, though most such metals had no gap in HSE06 either.", "r²SCAN+rVV10 can give a metal moments that are too large, or that the real one lacks, and can choose the wrong order."], "caution": "The crystal's structure or ground state is in some doubt; see the notes after the results.", "structure": {"cell": {"a": 8.484, "c": 22.617}, "sites": [["K", "3a", 0, 0, 0], ["K", "9e", 0.5, 0, 0], ["Ce", "9d", 0.5, 0, 0.5], ["Mn", "3b", 0, 0, 0.5], ["Se", "6c", 0, 0, 0.2383], ["Se", "18h", 0.1621, 0.8379, 0.5685]], "relaxed_in": "r²SCAN+rVV10", "starting_structure": "a calculated one from the Alexandria database"}, "values": {"band_gap_eV": 1.18, "gap_type": null, "least_direct_gap_eV": null}, "ground_state": {"method": "r²SCAN+rVV10", "program": "dft", "energy_above_hull_meV_per_atom": 26, "band_gap_eV": 0.0, "magnetic_order": "ferromagnetic", "kind_of_order_is_decided_in_this_method": false}, "notes_on_the_results": {"notes": ["By itself the majority spin has a gap of 1.18 eV, and the minority spin one of 1.60.", "The band edges were sought over the whole zone, but the least direct gap wasn't.", "HSE06's state is the lowest that the DFT code found in a search among other orbitals, spin states and valences, in the ground state's cell and magnetic order.", "It lies 11 meV per atom below the state that HSE06 reaches without a search, which has no gap.", "Atoms of Ce whose moments are alike in size in r²SCAN+rVV10, at about 0.74 μB, have from 0.06 to 1.01 μB in it.", "Its electrons have less symmetry than the structure, which wasn't relaxed in that state.", "A distortion would probably widen the gap.", "The search can miss a lower state, and doesn't try orders of the charges or orbitals that need a larger cell.", "The gap is from a k-mesh of 50 points, and changes by under 1% on one of 147.", "The structure was relaxed as a metal's, since r²SCAN+rVV10 leaves it no gap.", "The remaining notes are on the crystal's structure and ground state.", "The magnetic order is undecided, since the lowest states are too close to rank with confidence.", "The ground state's Fermi level lies less than 0.1 eV above a gap of about 0.3 eV, with 2 electrons between them for every 16 atoms, and less than 0.1 eV below a gap of about 0.7 eV, with 1 hole between them for every 16 atoms."]}, "run_times": {"this_property": ["HSE06 single point (16 atoms, 50 k-points, spin-polarised): 1.8 min on 16 vCPUs (Intel Xeon).", "HSE06 search for a lower state of the electrons (16 atoms, 50 k-points, spin-polarised): 68 min on 16 vCPUs (Intel Xeon).", "HSE06 single point with a search for the band edges (16 atoms, 50 k-points, spin-polarised): 73 s on 16 vCPUs (Intel Xeon).", "HSE06 single point with a search for the band edges, on a denser k-mesh (16 atoms, 147 k-points, spin-polarised): 3.5 min on 16 vCPUs (Intel Xeon).", "Together these used 20 vCPU-hours."]}}